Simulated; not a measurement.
{"formula": "CoIr3", "space_group": "Pmmm", "property": "band gap", "method": {"name": "HSE06, without phonons or spin–orbit coupling", "program": "dft", "known_error": "In our tests HSE06 closed several narrow gaps, of up to 0.3 eV, and an optical one of 0.75 eV. A zero can also be false where the real crystal has a lower symmetry."}, "notes": ["The remaining notes are on the crystal's structure and ground state.", "r²SCAN puts the magnetic metals Cr, Fe and Co too low in energy beside many of their compounds, so one that has been made can seem unstable, most of all where that element is among its competing phases.", "r²SCAN can give a metal moments that are too large, or that the real one lacks, and can choose the wrong order."], "caution": "The crystal's structure or ground state is in some doubt; see the notes after the results.", "structure": {"cell": {"a": 2.691, "b": 3.757, "c": 5.337}, "sites": [["Co", "1a", 0, 0, 0], ["Ir", "1c", 0, 0, 0.5], ["Ir", "2t", 0.5, 0.5, 0.2442]], "relaxed_in": "r²SCAN", "starting_structure": "a calculated one from the Alexandria database"}, "values": {"band_gap_eV": 0.0}, "ground_state": {"method": "r²SCAN", "program": "dft", "energy_above_hull_meV_per_atom": 26, "band_gap_eV": 0.0, "band_gap_with_spin_orbit_eV": 0.0, "magnetic_order": "antiferromagnetic", "kind_of_order_is_decided_in_this_method": false}, "notes_on_the_results": {"notes": ["The remaining notes are on the crystal's structure and ground state.", "Another structure of this formula, one built by analogy with a form of NiIr₃, in space group I4/mmm, lies 23 meV per atom below the crystal.", "The magnetic order is undecided, since the lowest states are too close to rank with confidence.", "In its magnetic order, a distortion shifts atoms by up to 0.04 Å, which is averaged out in the structure that is given."]}, "run_times": {"this_property": ["HSE06 single point with band energies (16 atoms, 64 k-points, bands at 10 k-points, spin-polarised): 7.1 min on 16 vCPUs (AMD EPYC).", "HSE06 single point (16 atoms, 64 k-points, spin-polarised): 3.5 min on 16 vCPUs (Intel Xeon).", "Together these used 2.8 vCPU-hours."]}}